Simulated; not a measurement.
{"formula": "Cs3PaF8", "space_group": "C2/c", "property": "electric field gradients and quadrupole couplings", "method": {"name": "r²SCAN", "program": "dft", "known_error": "In our tests on 74 crystals, 83 quadrupole couplings of various elements lay typically 10% from the measured ones, and within 25% four times in five, though small ones can be far off."}, "notes": ["The gradients are for atoms at rest. Vzz is the tensor's principal value of largest size. A coupling is the size of eQVzz/h, for the isotope's tabulated quadrupole moment Q (Stone, IAEA, INDC(NDS)-0833, 2021). A site's number counts its element's sites in the structure's order. The gradients are calculated with harder PAW data than usual, which can change the gradients at elements other than Pa by about a tenth.", "Spin–orbit coupling is left out, which can move the gradients at and beside Pa. In our tests it moved some heavy elements' by next to nothing, and Bi's in Bi₂Se₃ by over half.", "The remaining notes are on the crystal's structure and ground state.", "Few compounds of Pa have been made, so a missing competing phase is likelier than usual.", "Where empty 5f levels set the gap, that in r²SCAN can be far narrower than a hybrid functional's, and we haven't tested it against measurement.", "With spin–orbit coupling a gap in r²SCAN is usually too narrow, so it needn't be nearer the real one than the gap without."], "caution": "Some of these results are doubtful; see the notes after them.", "structure": {"cell": {"a": 13.583, "b": 6.861, "c": 13.433, "beta": 120.71}, "sites": [["Cs", "4a", 0, 0, 0], ["Cs", "8f", 0.2237, 0.4871, 0.1078], ["Pa", "4e", 0, 0.4364, 0.25], ["F", "8f", 0.0093, 0.3803, 0.6199], ["F", "8f", 0.1062, 0.251, 0.4036], ["F", "8f", 0.1136, 0.2579, 0.2115], ["F", "8f", 0.1639, 0.4045, 0.8449]], "relaxed_in": "r²SCAN", "starting_structure": "a guess, made by putting other elements into another crystal's structure, and relaxing or resizing it with learned potentials"}, "values": {"sites": {"Cs1": {"Vzz_1e21_V_per_m2": -14.0, "asymmetry": 0.64, "isotope": "133Cs", "quadrupole_coupling_size_MHz": 1.17, "highest_NQR_line_MHz": 0.239}, "Cs2": {"Vzz_1e21_V_per_m2": -5.81, "asymmetry": 0.84, "isotope": "133Cs", "quadrupole_coupling_size_MHz": 0.482, "highest_NQR_line_MHz": 0.095}, "Pa": {"Vzz_1e21_V_per_m2": 40.3, "asymmetry": 0.33, "Vzz_axis": "along b"}, "F1": {"Vzz_1e21_V_per_m2": 3.63, "asymmetry": 0.49}, "F2": {"Vzz_1e21_V_per_m2": 3.85, "asymmetry": 0.66}, "F3": {"Vzz_1e21_V_per_m2": 3.88, "asymmetry": 0.44}, "F4": {"Vzz_1e21_V_per_m2": 3.81, "asymmetry": 0.19}}}, "ground_state": {"method": "r²SCAN", "program": "dft", "energy_above_hull_meV_per_atom": 0, "magnetic_order": "none"}, "notes_on_the_results": {"notes": ["Where the asymmetry is near 1, Vzz's sign and axis say little."]}, "run_times": {"this_property": ["r²SCAN single point with electric field gradients (24 atoms, 81 k-points, 800 eV cutoff): 60 s on 16 vCPUs (Intel Xeon)."]}}